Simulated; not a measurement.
{"formula": "HfZrO4", "space_group": "P-4m2", "property": "Bader charges", "method": {"name": "r²SCAN, with Bader's analysis of the density", "program": "our DFT code", "known_error": "In our tests on over 100 crystals, our DFT code's and VASP's mean charges of an element differed by 0.01 e in the median, and by about 0.3 e at most, in perchlorates, where our DFT code's match a calculation with all the electrons."}, "notes": ["A Bader charge is not an oxidation state: in a salt it's usually smaller, and in an alloy it also counts how the atoms share the space.", "Our own script averages the atoms' charges, and gives any maximum of the density on a bond between two like atoms of a non-metal or metalloid to those atoms.", "The values leave out spin–orbit coupling.", "The remaining notes are on the crystal's structure and ground state.", "The gap in r²SCAN is typically 20 to 30% too narrow, by our tests."], "values": {"mean_charges_e": {"Hf": 2.74, "Zr": 2.7, "O": -1.36}, "mean_basin_volumes_Å3": {"Hf": 9.8, "Zr": 9.8, "O": 11.9}}, "structure": {"cell": {"a": 3.589, "c": 5.215}, "sites": [["Hf", "1a", 0, 0, 0], ["Zr", "1c", 0.5, 0.5, 0.5], ["O", "2g", 0, 0.5, 0.1951], ["O", "2g", 0, 0.5, 0.6979]], "relaxed_in": "r²SCAN", "starting_structure": "an ordered model of a disordered alloy, made by putting other elements into a structure from the Materials Project or the Crystallography Open Database and relaxing it with the learned potential PET-OMat"}, "ground_state": {"method": "r²SCAN", "program": "our DFT code", "energy_above_hull_meV_per_atom": 38, "magnetic_order": "none"}, "run_times": {"this_property": ["Our DFT code, r²SCAN single point with Bader charges (6 atoms, 576 k-points): 8 s on 4 vCPUs (Intel Xeon)."]}}